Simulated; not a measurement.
{"formula": "WFe5Al4", "space_group": "P4/mmm", "property": "altermagnetism and spin splitting", "method": {"name": "r²SCAN", "program": "dft", "known_error": "Its classing of a given order agreed with a second analysis for all 137 antiferromagnets in our tests, so it is as sure as the calculated order and structure."}, "notes": ["The values leave out spin–orbit coupling.", "The remaining notes are on the crystal's structure and ground state.", "r²SCAN puts the magnetic metals Cr, Fe and Co too low in energy beside many of their compounds, so one that has been made can seem unstable, most of all where that element is among its competing phases.", "r²SCAN can give a metal moments that are too large, or that the real one lacks, and can choose the wrong order."], "values": {"is_altermagnet": false, "largest_spin_moment_within_a_sphere_μB": 2.23}, "structure": {"cell": {"a": 2.976, "c": 14.315}, "sites": [["W", "1a", 0, 0, 0], ["Fe", "1d", 0.5, 0.5, 0.5], ["Fe", "2h", 0.5, 0.5, 0.1062], ["Fe", "2h", 0.5, 0.5, 0.3063], ["Al", "2g", 0, 0, 0.2058], ["Al", "2g", 0, 0, 0.4022]], "relaxed_in": "r²SCAN", "starting_structure": "a calculated one from the Alexandria database"}, "ground_state": {"method": "r²SCAN", "program": "dft", "energy_above_hull_meV_per_atom": 83, "magnetic_order": "antiferromagnetic"}, "notes_on_the_results": {"notes": ["In the calculated order, spins are parallel out to 2.87 Å, and opposed in all of the Fe1–Fe1 pairs at 2.98 Å and in all of the Fe2–Fe2 pairs at 2.98 Å. An element's sites are numbered as they come in the structure. The real crystal's pattern can be another.", "It isn't an altermagnet, since a translation takes one spin's atoms to the other's, which makes the two spins' bands the same at every k-point. None of the orders that were searched is one."]}}